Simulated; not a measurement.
{"material": "amorphous Hf₅₁Ti₃₅Zr₁₄ oxide", "nominal_atomic_percent": {"Hf": 17.0, "O": 66.67, "Ti": 11.67, "Zr": 4.67}, "how_its_cells_were_made": "The learned potential PET-MAD-S 1.6 cooled 6 melts of about 100 atoms (starting temperature 3700 to 4400 K) at 81 to 98 K/ps, with its pressure corrected to DFT's, to 45% of their starting temperature, and then to 300 K in a few ps. VASP, in r²SCAN+rVV10 without spin, then relaxed each glass's atoms and volume at 0 K. Springs kept the hot anions from pairing. So fast a quench leaves more disorder than a real glass has, and the composition may really crystallise or unmix.", "cell": "Number 5 of 6. One cell's values scatter about the glass's.", "atoms_in_the_cell": {"Hf": 17, "O": 66, "Ti": 12, "Zr": 4}, "structure": {"method": "A learned potential's quench, last relaxed in r²SCAN+rVV10 by our DFT code.", "cubic_cell_side_angstrom": 10.617, "positions_angstrom": {"Hf": [[7.75, 6.65, 0.86], [9.76, 7.05, 5.88], [9.55, 4.65, 3.06], [2.97, 2.77, 10.52], [0.27, 1.6, 2.66], [2.36, 4.65, 2.59], [3.93, 1.52, 7.14], [4.69, 3.79, 4.82], [1.89, 4.93, 6.67], [3.99, 7.34, 0.63], [0.5, 5.44, 10.18], [3.58, 1.2, 2.76], [7.87, 4.32, 8.95], [9.0, 9.99, 4.71], [6.23, 9.35, 2.51], [7.67, 0.91, 8.06], [3.48, 7.18, 4.48]], "O": [[5.92, 1.01, 6.97], [10.44, 1.03, 4.85], [4.05, 9.92, 8.23], [5.32, 7.68, 3.93], [9.84, 7.68, 7.92], [7.53, 5.19, 2.46], [8.21, 0.84, 5.98], [10.6, 9.38, 6.12], [7.46, 7.71, 2.69], [8.27, 3.13, 7.22], [3.72, 3.5, 6.6], [4.52, 10.12, 3.03], [1.93, 1.8, 1.5], [4.27, 1.35, 0.85], [7.48, 0.07, 1.43], [5.77, 7.99, 7.34], [0.71, 3.5, 3.25], [8.46, 5.75, 7.09], [9.22, 3.57, 4.92], [1.52, 8.87, 8.45], [8.37, 9.65, 8.22], [3.61, 6.27, 6.88], [5.25, 5.1, 3.28], [9.86, 1.26, 0.66], [4.59, 1.53, 4.9], [1.54, 4.28, 0.68], [1.88, 0.51, 3.59], [8.1, 2.18, 9.58], [3.97, 4.16, 1.14], [7.07, 4.04, 0.23], [6.14, 2.63, 2.22], [0.33, 8.78, 1.39], [3.32, 4.37, 9.14], [3.01, 9.3, 0.26], [9.04, 2.82, 2.36], [0.96, 6.35, 5.66], [4.2, 7.04, 9.24], [8.15, 8.36, 5.87], [7.69, 6.36, 9.44], [0.61, 5.91, 2.9], [5.68, 6.25, 0.89], [6.22, 5.43, 5.47], [3.44, 3.11, 3.41], [7.07, 10.42, 4.07], [1.37, 2.14, 9.45], [8.6, 5.87, 4.55], [1.02, 5.53, 8.29], [10.44, 9.91, 9.91], [2.26, 0.7, 6.6], [6.64, 3.01, 5.04], [3.27, 8.7, 5.92], [6.04, 4.48, 8.14], [0.74, 3.26, 6.5], [9.65, 10.45, 2.8], [8.43, 8.48, 0.36], [9.57, 5.75, 0.96], [9.88, 3.9, 9.52], [6.46, 0.25, 9.51], [3.12, 6.65, 2.38], [1.77, 7.02, 0.02], [4.02, 1.76, 9.07], [3.02, 5.2, 4.63], [2.02, 8.45, 3.82], [9.92, 1.13, 7.9], [9.97, 8.13, 4.01], [5.39, 8.85, 0.71]], "Ti": [[0.66, 7.73, 2.86], [6.44, 1.2, 5.17], [7.82, 4.44, 5.86], [9.93, 2.29, 6.16], [6.67, 6.3, 3.83], [9.33, 9.89, 0.95], [4.47, 5.37, 8.32], [10.27, 2.04, 9.54], [4.02, 8.24, 7.61], [1.4, 8.79, 10.31], [10.39, 9.42, 8.06], [5.75, 4.34, 1.61]], "Zr": [[7.71, 2.06, 1.05], [4.68, 10.54, 10.09], [7.67, 7.79, 7.9], [1.73, 10.05, 5.27]]}}, "density": {"method": "The volume that VASP's r²SCAN+rVV10 gave after the learned potential's quench.", "known_error": "It was 4% from the measured density (root mean square) in 45 oxide glasses and dense films.", "g_per_cm3": 6.98}, "thermal_conductivity": {"method": "Calculated by the harmonic theory of Allen and Feldman, in r²SCAN+rVV10 without spin, by our plane-wave PAW DFT code. That relaxed the cell's atoms again at its volume, to 0.003 eV/Å, and found its force constants by perturbation theory, at 500 eV and Γ. They were interpolated to 4×4×4 wavevectors, with the long-ranged forces of the Born charges. A mode's diffusivity sums its couplings to the others by the heat flux, and we gave that sum's delta function a Gaussian's standard deviation of 1.2 meV, which is four spacings of the lower half of the modes. The modes have Bose–Einstein statistics, and the structure is frozen at every temperature. Anharmonicity, the long free paths of sound waves, any electrons' heat and a film's interfaces are left out.", "known_error": "It usually reads low, and it failed its check on films. For about 55 bulk oxide glasses at room temperature, it gave a median 0.8 of the measured value, and 0.65 to 1.1 for eight in ten. About a quarter of those were measured as diffusivities, which we multiplied by our own heat capacities. For 19 oxide and nitride films the median was 0.8 too, but that range was 0.5 to 1.6, and it predicted the changes between one laboratory's films no better than assuming none. In–Zn and In–Ga–Zn oxides read 0.45 to 0.75, and no oxide of Hf or Zr could be checked. Other temperatures are nearly unchecked, and the cold values can be much lower still, as Si₃N₄'s was at 100 K.", "cautions": ["Some of these results are doubtful; see the notes after them."], "at_300_k_w_per_m_k": 0.918, "along_x_y_and_z_at_300_k_w_per_m_k": [0.928, 0.919, 0.908], "by_temperature_w_per_m_k": {"100 K": 0.431, "150 K": 0.607, "200 K": 0.743, "250 K": 0.844, "300 K": 0.918, "400 K": 1.01, "500 K": 1.07, "600 K": 1.1}, "notes_on_the_results": {"cautions": ["In this cell, some interpolated modes away from Γ are imaginary, and are left out."]}}, "dielectric_response": {"method": "Perturbation theory in r²SCAN+rVV10 by our DFT code, on a shifted 2×2×2 mesh, with the ions' part from the harmonic modes at Γ. One soft mode can dominate that part in a cell.", "known_error": "These weren't themselves checked against measurements. In 356 oxide cells both constants were a median 2% above those of a method in VASP, whose static constant erred by about 25% against measured oxides. That one was 1.6 to 1.8 times too high for five of nine films with much La or Zr, and only 0.4 to 0.6 of the four highest measured constants, those of Nb₂O₅, SrTa₂O₆, LaLuO₃ and a bismuth borate.", "electronic_dielectric_constant": 4.73, "static_dielectric_constant": 20.2, "mean_born_charges_e": {"Hf": 5.23, "O": -2.53, "Ti": 4.72, "Zr": 5.33}}, "run_times": ["r²SCAN+rVV10 relaxation, perturbation theory with a field and Allen–Feldman sums in our DFT code (99 atoms): 692 s on 16 vCPUs (AMD EPYC)."]}